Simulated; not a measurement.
{"formula": "RhTi3Se6", "space_group": "R-3", "property": "magnetic ground state among collinear orders", "method": {"name": "r²SCAN", "program": "dft", "known_error": "On metals with no moment on V to Ni or in an f shell in our tests, it told rightly whether a magnet has a net moment or is an antiferromagnet in 4 of 7, gave moments to 7 of 18 that have no magnetic order, and made weak magnets' moments several times too large. Its competing phases and elements may have used any of our builds. Put on one zero, their energies agreed within 0.13 meV per atom in nine of ten, but about one magnetic run in fifty ended in another state."}, "structure": {"cell": {"a": 6.182, "c": 17.993}, "sites": [["Rh", "3a", 0, 0, 0], ["Ti", "3b", 0, 0, 0.5], ["Ti", "6c", 0, 0, 0.1674], ["Se", "18f", 0.0012, 0.3363, 0.0816]], "relaxed_in": "r²SCAN", "starting_structure": "a calculated one from the Alexandria database"}, "values": {"magnetic_order": "none", "kind_of_order_is_decided_in_this_method": true, "net_moment_μB_per_formula_unit": 0.0}, "ground_state": {"method": "r²SCAN", "program": "dft", "energy_above_hull_meV_per_atom": 11}, "notes_on_the_results": {"notes": ["No lower state came from starting with parallel or opposed spins."]}}